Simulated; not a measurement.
{"subject": "A step of wet etching: the Si–O bond of Si(C₂H₅)(CH₃)₂–OSiH₃, attacked in water by H₃O⁺ (hydrolysis), with 3 further water molecules", "context": "The cluster is a free molecule that stands for one site of a silylated oxide or low-k film, with no lattice to hold it. The etchant is met in acid baths. Clusters and etchants are crossed systematically, so this needn't be a workable etch, and one step's rate isn't a film's etch rate.", "cluster_smiles": "CC[Si:1](C)(C)[O:2][SiH3]", "etchant_smiles": "[OH3+:3]", "numbered_atoms": "1 is the centre, 2 leaves it, and 3 or an atom like it attacks. Protons on N, O, S and halogens are free to move, so the names are of the starting forms.", "total_charge": 1, "method": {"search": "A learned potential (OrbMol-v2), with a correction for the solvent that we fitted to DFT, searched at random for the complexes, intermediates and saddles, with protons passing directly or by way of the other molecules. It kept only paths on which the named etchant breaks the named bond, though a water may bind the centre too, and which leave the cluster's other bonds whole. So an attack by another of the molecules, on another bond or on a capping group may be faster. Most of that search ran on a quicker network that we taught to copy the potential, which then refined the lowest. All structures are closed shells, so no path by way of radicals, or of the solid's own electrons and holes, was searched.", "structures_and_vibrations": "B3LYP-D4 in PySCF, in a C-PCM continuum of water with SMD's radii (but at least 2 Å for metals), then converged the lowest candidates, followed each saddle downhill to both its ends by relaxations in short steps, and gave the vibrations, by differences of its forces. Its basis is def2-SVP on H to F, and def2-TZVP on heavier atoms without the main groups' f functions, with diffuse functions on N, chalcogens and halogens. Every structure, vibration and energy here is from DFT or beyond. ", "energies": "Final energies are single points by PySCF, in the def2-TZVPD basis with density fitting, in SMD's continuum of water at 25 °C, with SMD18's radii for Br and I and at least 2 Å for each metal. Elements past Kr have def2's scalar-relativistic core potentials, and there is no other relativity, no spin–orbit coupling and no counterpoise correction. The second continuum is C-PCM, with 1.2 times the van der Waals radii (1.32 Å for H, and at least 2.4 Å for metals) and no surface tensions. The values in a vacuum are on the same structures. There most ions with two or more negative charges don't bind their last electrons, which only the basis holds in. CCSD(T) is a composite estimate of its basis limit in a vacuum, with ωB97M-V's solvation energy added: Hartree–Fock in quadruple zeta, MP2's correlation extrapolated from triple and quadruple zeta (both by PySCF), and Psi4's DLPNO-CCSD(T) less its local MP2 in triple zeta, with its normal cut-offs, but for a tight one on pairs and looser ones on triples. The bases are jun-cc-pV(n+d)Z for H, B to F and Al to Cl, cc-pwCVnZ for the d block, and aug-cc-pwCVnZ less its highest diffuse shell for the heavier p block, with core potentials from Cu on. The d block's outer cores and the heavier p block's d shells are correlated, and other cores are frozen. On 14 small reactions of ours, the local approximation was 0.014 eV (0.6% of their mean size) from canonical CCSD(T) on average, and at most 0.04 eV (3%), and bound every complex a little too weakly.", "charges_and_bond_orders": "Charges, Wiberg's bond orders (both in intrinsic atomic orbitals) and frontier levels are ωB97M-V's in SMD. Atoms are numbered by their lines in that point's own structure, and angles are in degrees.", "free_energies": "A free energy adds to each method's energy the zero-point and thermal terms of a rigid rotor and harmonic oscillator, with Grimme's free-rotor entropy for soft modes, at 1 mol/L. Each state is the lowest arrangement that was found for it, with no symmetry number or entropy of conformers, so values are for one bond. Changes of conformer and of hydrogen bonds, the moves of protons away from an intermediate's centre or within the reactants' and products' complexes, and a metal's uptake of water are all taken to be fast.", "barriers_and_rates": "The barrier is the largest rise in free energy along the path, from the separate reactants, their complex, or any intermediate that is reached before that rise's top. B3LYP-D4, with estimated thermal terms, judges which minima off the path are so reached. But where such a minimum seemed deep enough to raise the barrier, and its way in lay within about 30 kJ/mol of that top, ωB97M-V at 25 °C settles it for all methods. Every method's barrier is along the path that is lowest by ωB97M-V, which needn't be its own lowest. Rates are Eyring's, with no tunnelling or recrossing. The continuum is that of pure water at 25 °C at every temperature, which is a rough stand-in for a hot or concentrated bath, and its own entropy is counted in the energy. Bringing molecules together costs a gas's entropy here, so a barrier from the separate reactants probably grows too fast with temperature, by roughly 15 kJ/mol in 100 K, and these rates give no reliable activation energy."}, "known_errors": "These calculations missed their check against measurements, in every method. On 31 measured rates of molecules in water, ωB97M-V's barriers are 13 kJ/mol (17%) off on average, which is over a hundredfold in rate. It orders 49 of 53 clearly different pairs of molecules' rates rightly, but its differences are about as far off as the measured ones are large. Against 19 etch rates of Si, Ge and their compounds, each taken as one site's barrier, it's 27 kJ/mol (30%) off, and orders only 16 of 21 clear pairs rightly, so it doesn't predict selectivities. Its 22 activation energies are 30 kJ/mol (51%) too low on average. No molecule tested an oxidation, fluoride's attack on Si, or any bond of Si or Ge but Si–O, and nothing tested HfO₂, ZrO₂, a low-k film or any III–V compound but AlN. For Si–O bonds, ωB97M-V's barriers are 13 kJ/mol (19%) too high on average for four methylsiloxanes with H₃O⁺ and OH⁻, but 30 (30%) too low against six etch rates of silica. H₃O⁺ has to stay beside the bond, and one of its own few waters attacks, so its barrier is probably higher than in a bath. Water's own path also runs in such a bath, so a barrier above water's doesn't mean that this etchant slows the step. In our own tests, three new searches in place of the one, with an earlier and less thorough way of following them up, moved 102 barriers by 4 kJ/mol (6%) on average, 13 of them by over 10, and by at most 26. Converging and vibrating the structures again in a triple-zeta basis on every atom moved 21 smaller cases' barriers by 1.2 kJ/mol (1.4%) on average, and by at most 4. The forces leave out the grid's response. Adding it, on a finer grid, moved 34 structures' free energies by 0.3 kJ/mol on average (0.4% of a typical barrier), and by at most 3.", "separate_reactants": {"about": "The zero of every level is the cluster alone at 1 mol/L, and the etchant together with its waters at 1 mol/L, each in the continuum.", "cluster": {"centre": "Si3", "centre's_charge": 1.58, "centre's_neighbours": [{"atoms": "Si3–O6", "group": "O(Si), which leaves", "length_ang": 1.673, "bond_order": 0.7, "charge": -1.01, "hydrogen_bonds_accepted": 0}, {"atoms": "Si3–C2", "group": "CH₂(C)", "length_ang": 1.872, "bond_order": 0.81, "charge": -0.71, "angle_from_the_leaving_atom": 108}, {"atoms": "Si3–C4", "group": "CH₃", "length_ang": 1.865, "bond_order": 0.83, "charge": -0.91, "angle_from_the_leaving_atom": 108}, {"atoms": "Si3–C5", "group": "CH₃", "length_ang": 1.863, "bond_order": 0.84, "charge": -0.91, "angle_from_the_leaving_atom": 106}], "highest_filled_eV": -9.858, "lowest_empty_eV": 1.042}, "etchant_with_its_waters": {"molecules": "H₃O⁺ + 3 H₂O", "highest_filled_eV": -12.24, "imaginary_modes_counted_as_real_per_cm": ["30i"]}}, "mechanism": "direct: no adduct of the new group was found to lie on the path", "lowest_path_found": [{"point": "the reactants' complex", "molecules": "Si₂C₄H₁₄O + H₃O⁺ + 3 H₂O", "free_energy_at_25_C_kJ_per_mol": {"ωB97M-V": 35.2, "PBE0-D3(BJ)": 29.9, "r²SCAN-D4": 31.6, "LC-ωPBE-D3(BJ)": 35.1, "ωB97M-V in C-PCM": 39.3}, "energy_without_thermal_terms_by_ωB97M-V_kJ_per_mol": -30.9, "centre": "Si3", "centre's_charge": 1.56, "centre's_neighbours": [{"atoms": "Si3–O6", "group": "O(Si), which leaves", "length_ang": 1.703, "bond_order": 0.66, "charge": -0.98, "hydrogen_bonds_accepted": 1}, {"atoms": "Si3–C2", "group": "CH₂(C)", "length_ang": 1.866, "bond_order": 0.83, "charge": -0.7, "angle_from_the_leaving_atom": 106}, {"atoms": "Si3–C4", "group": "CH₃", "length_ang": 1.863, "bond_order": 0.85, "charge": -0.91, "angle_from_the_leaving_atom": 108}, {"atoms": "Si3–C5", "group": "CH₃", "length_ang": 1.86, "bond_order": 0.85, "charge": -0.9, "angle_from_the_leaving_atom": 107}], "imaginary_modes_counted_as_real_per_cm": ["9i"]}, {"point": "saddle 1", "what": "Between the two ends of its descents, Si3–O9 forms, Si3–O6 breaks, H28 moves from O10 to O6 and H30 moves from O9 to O8.", "unstable_mode_per_cm": "79i", "that_mode_mostly_changes": ["Si3–O9"], "free_energy_at_25_C_kJ_per_mol": {"ωB97M-V": 97.6, "PBE0-D3(BJ)": 103.7, "r²SCAN-D4": 106.1, "LC-ωPBE-D3(BJ)": 101.5, "ωB97M-V in C-PCM": 103.7}, "energy_without_thermal_terms_by_ωB97M-V_kJ_per_mol": 35.7, "centre": "Si3", "centre's_charge": 1.5, "centre's_neighbours": [{"atoms": "Si3–O6", "group": "OH(Si), which leaves", "length_ang": 1.876, "bond_order": 0.45, "charge": -0.84, "hydrogen_bonds_accepted": 0}, {"atoms": "Si3–C2", "group": "CH₂(C)", "length_ang": 1.872, "bond_order": 0.85, "charge": -0.68, "angle_from_the_leaving_atom": 96}, {"atoms": "Si3–C4", "group": "CH₃", "length_ang": 1.862, "bond_order": 0.88, "charge": -0.88, "angle_from_the_leaving_atom": 97}, {"atoms": "Si3–C5", "group": "CH₃", "length_ang": 1.864, "bond_order": 0.88, "charge": -0.88, "angle_from_the_leaving_atom": 96}, {"atoms": "Si3–O9", "group": "OH₂", "length_ang": 2.472, "bond_order": 0.16, "charge": -0.77, "hydrogen_bonds_accepted": 0, "angle_from_the_leaving_atom": 175}], "other_changing_bonds": [{"atoms": "O6–H28", "length_ang": 1.055, "bond_order": 0.59}, {"atoms": "O10–H28", "length_ang": 1.451, "bond_order": 0.23}]}, {"point": "the products' complex", "molecules": "SiC₄H₁₂O + SiH₄O + H₃O⁺ + 2 H₂O", "energy_without_thermal_terms_by_ωB97M-V_kJ_per_mol": -16.7, "centre": "Si3", "centre's_charge": 1.58, "centre's_neighbours": [{"atoms": "Si3–O6", "group": "OH(Si), which leaves", "length_ang": 4.432, "bond_order": 0, "charge": -0.88, "hydrogen_bonds_accepted": 1}, {"atoms": "Si3–C2", "group": "CH₂(C)", "length_ang": 1.865, "bond_order": 0.83, "charge": -0.7}, {"atoms": "Si3–C4", "group": "CH₃", "length_ang": 1.863, "bond_order": 0.84, "charge": -0.91}, {"atoms": "Si3–C5", "group": "CH₃", "length_ang": 1.862, "bond_order": 0.84, "charge": -0.91}, {"atoms": "Si3–O11", "group": "OH", "length_ang": 1.705, "bond_order": 0.68, "charge": -0.84, "hydrogen_bonds_accepted": 1}]}], "barrier": {"range_over_the_methods_kJ_per_mol": 8.5, "that_range_as_percent_of_ωB97M-V's_barrier": 9, "by_ωB97M-V_it_runs": "from the separate reactants to saddle 1", "its_parts_by_ωB97M-V_kJ_per_mol": {"energy_in_a_vacuum": 15.2, "the_continuum": 20.5, "zero_point_energy": 8.8, "thermal_enthalpy": -0.1, "minus_T_times_entropy": 53.2}, "the_same_rise_by_the_structures'_B3LYP-D4_kJ_per_mol": 109.5}, "rates": [{"celsius": 25, "barrier_by_ωB97M-V_kJ_per_mol": 97.6, "log10_of_the_rate_per_second_with_1_mol_per_L_of_etchant": {"ωB97M-V": -4.3, "PBE0-D3(BJ)": -5.4, "r²SCAN-D4": -5.8, "LC-ωPBE-D3(BJ)": -5.0, "ωB97M-V in C-PCM": -5.4}, "log10_of_the_dilute_rate_constant_from_the_separate_reactants_by_ωB97M-V_L_per_mol_s": -4.3}, {"celsius": 80, "barrier_by_ωB97M-V_kJ_per_mol": 107.3, "log10_of_the_rate_per_second_with_1_mol_per_L_of_etchant": {"ωB97M-V": -3.0, "PBE0-D3(BJ)": -3.9, "r²SCAN-D4": -4.3, "LC-ωPBE-D3(BJ)": -3.6, "ωB97M-V in C-PCM": -3.9}}, {"celsius": 160, "barrier_by_ωB97M-V_kJ_per_mol": 121.1, "log10_of_the_rate_per_second_with_1_mol_per_L_of_etchant": {"ωB97M-V": -1.6, "PBE0-D3(BJ)": -2.4, "r²SCAN-D4": -2.7, "LC-ωPBE-D3(BJ)": -2.1, "ωB97M-V in C-PCM": -2.4}}], "another_path": {"mechanism": "associative: the centre takes a new group, and the bond breaks afterwards", "points": ["the reactants' complex", {"point": "saddle 2", "what": "Between the two ends of its descents, Si3–O10 forms, H33 moves from O11 to O6 and H34 moves from O8 to O11.", "unstable_mode_per_cm": "62i", "that_mode_mostly_changes": ["Si3–O10"], "free_energy_at_25_C_kJ_per_mol": {"ωB97M-V": 98.4, "PBE0-D3(BJ)": 105.2, "r²SCAN-D4": 105.4, "LC-ωPBE-D3(BJ)": 104.3, "ωB97M-V in C-PCM": 97.7}, "energy_without_thermal_terms_by_ωB97M-V_kJ_per_mol": 27.2, "centre": "Si3", "centre's_charge": 1.48, "centre's_neighbours": [{"atoms": "Si3–O6", "group": "OH(Si), which leaves", "length_ang": 1.928, "bond_order": 0.4, "charge": -0.84, "hydrogen_bonds_accepted": 0}, {"atoms": "Si3–C2", "group": "CH₂(C)", "length_ang": 1.873, "bond_order": 0.86, "charge": -0.68, "angle_from_the_leaving_atom": 98}, {"atoms": "Si3–C4", "group": "CH₃", "length_ang": 1.871, "bond_order": 0.87, "charge": -0.87, "angle_from_the_leaving_atom": 91}, {"atoms": "Si3–C5", "group": "CH₃", "length_ang": 1.867, "bond_order": 0.88, "charge": -0.87, "angle_from_the_leaving_atom": 91}, {"atoms": "Si3–O10", "group": "OH₂", "length_ang": 2.23, "bond_order": 0.24, "charge": -0.72, "hydrogen_bonds_accepted": 0, "angle_from_the_leaving_atom": 175}], "other_changing_bonds": [{"atoms": "O6–H33", "length_ang": 1.057, "bond_order": 0.59}, {"atoms": "O11–H33", "length_ang": 1.452, "bond_order": 0.23}], "other_imaginary_modes_counted_as_real_per_cm": ["15i"]}, {"point": "intermediate 1", "what": "an adduct", "molecules": "Si₂C₄H₁₇O₂⁺ + 3 H₂O", "free_energy_at_25_C_kJ_per_mol": {"ωB97M-V": 92.5, "PBE0-D3(BJ)": 100.7, "r²SCAN-D4": 100.6, "LC-ωPBE-D3(BJ)": 99.2, "ωB97M-V in C-PCM": 91.1}, "energy_without_thermal_terms_by_ωB97M-V_kJ_per_mol": 22.6, "centre": "Si3", "centre's_charge": 1.48, "centre's_neighbours": [{"atoms": "Si3–O6", "group": "OH(Si), which leaves", "length_ang": 2.091, "bond_order": 0.29, "charge": -0.85, "hydrogen_bonds_accepted": 0}, {"atoms": "Si3–C2", "group": "CH₂(C)", "length_ang": 1.883, "bond_order": 0.85, "charge": -0.67, "angle_from_the_leaving_atom": 87}, {"atoms": "Si3–C4", "group": "CH₃", "length_ang": 1.865, "bond_order": 0.88, "charge": -0.88, "angle_from_the_leaving_atom": 91}, {"atoms": "Si3–C5", "group": "CH₃", "length_ang": 1.871, "bond_order": 0.88, "charge": -0.87, "angle_from_the_leaving_atom": 90}, {"atoms": "Si3–O8", "group": "OH₂", "length_ang": 2.006, "bond_order": 0.36, "charge": -0.7, "hydrogen_bonds_accepted": 0, "angle_from_the_leaving_atom": 175}]}, {"point": "saddle 3", "what": "Between the two ends of its descents, Si3–O6 breaks and H28 moves from O8 to O9.", "unstable_mode_per_cm": "51i", "that_mode_mostly_changes": ["Si3–O6"], "free_energy_at_25_C_kJ_per_mol": {"ωB97M-V": 95.9, "PBE0-D3(BJ)": 104.2, "r²SCAN-D4": 103.4, "LC-ωPBE-D3(BJ)": 103.0, "ωB97M-V in C-PCM": 95.2}, "energy_without_thermal_terms_by_ωB97M-V_kJ_per_mol": 22.6, "centre": "Si3", "centre's_charge": 1.49, "centre's_neighbours": [{"atoms": "Si3–O6", "group": "OH(Si), which leaves", "length_ang": 2.273, "bond_order": 0.21, "charge": -0.86, "hydrogen_bonds_accepted": 0}, {"atoms": "Si3–C2", "group": "CH₂(C)", "length_ang": 1.879, "bond_order": 0.86, "charge": -0.67, "angle_from_the_leaving_atom": 83}, {"atoms": "Si3–C4", "group": "CH₃", "length_ang": 1.863, "bond_order": 0.88, "charge": -0.88, "angle_from_the_leaving_atom": 88}, {"atoms": "Si3–C5", "group": "CH₃", "length_ang": 1.867, "bond_order": 0.88, "charge": -0.88, "angle_from_the_leaving_atom": 87}, {"atoms": "Si3–O8", "group": "OH₂", "length_ang": 1.92, "bond_order": 0.42, "charge": -0.69, "hydrogen_bonds_accepted": 0, "angle_from_the_leaving_atom": 175}], "other_changing_bonds": [{"atoms": "O8–H28", "length_ang": 1.024, "bond_order": 0.66}, {"atoms": "O9–H28", "length_ang": 1.569, "bond_order": 0.17}]}, "the products' complex"], "barrier_at_25_C_kJ_per_mol": {"ωB97M-V": 98.4, "PBE0-D3(BJ)": 105.2, "r²SCAN-D4": 105.4, "LC-ωPBE-D3(BJ)": 104.3, "ωB97M-V in C-PCM": 97.7}}, "net_reaction": {"about": "That bond's reaction with the neutral reagent, between separate molecules in the continuum with no explicit water, each at 1 mol/L but for water, which is pure. Against eight measured equilibria, ωB97M-V's net reactions are 28 kJ/mol (109%) too favourable for the four in which HF replaces a borate's OH, and 6 (47%) off on average for the rest.", "smiles": "CC[Si](C)(C)O[SiH3] + O >> CC[Si](C)(C)O + O[SiH3]", "free_energy_at_25_C_kJ_per_mol": {"ωB97M-V": 8.2, "PBE0-D3(BJ)": 9.1, "r²SCAN-D4": 7.6, "LC-ωPBE-D3(BJ)": 10.9, "CCSD(T)": 9.9, "ωB97M-V in C-PCM": 9.0}, "energy_without_thermal_terms_by_ωB97M-V_kJ_per_mol": 22.7}, "starts_in_the_search": 10504, "series": ["Si(CH₃)₂R–OSiH₃, in which what changes is the group R on the centre", "Si(C₂H₅)(CH₃)₂–OSiH₃ with each etchant"], "structures_ang": {"the separate cluster": ["C -1.824 -1.480 0.449", "C -1.328 -0.058 0.755", "Si 0.481 0.246 0.380", "C 0.918 2.033 0.685", "C 1.589 -0.900 1.342", "O 0.741 -0.093 -1.238", "Si 0.178 0.217 -2.743", "H -1.691 -1.732 -0.616", "H -2.895 -1.600 0.682", "H -1.273 -2.235 1.033", "H -1.922 0.684 0.191", "H -1.488 0.182 1.823", "H 0.768 2.293 1.746", "H 1.971 2.233 0.429", "H 0.285 2.703 0.079", "H 1.465 -0.734 2.426", "H 1.354 -1.956 1.130", "H 2.649 -0.728 1.091", "H 0.632 -0.861 -3.654", "H -1.307 0.268 -2.753", "H 0.697 1.518 -3.236"], "the reactants' complex": ["C -0.385 -0.283 2.252", "C -0.505 -1.015 0.907", "Si 1.102 -1.228 -0.016", "C 2.393 -2.108 0.998", "C 0.847 -2.041 -1.669", "O 1.676 0.347 -0.321", "Si 3.163 1.077 -0.203", "O -3.630 0.727 -0.102", "O -1.799 2.616 0.733", "O -2.019 0.565 -2.342", "O -0.248 1.960 -1.171", "H -1.369 -0.143 2.728", "H 0.248 -0.841 2.961", "H 0.068 0.714 2.128", "H -0.938 -2.021 1.052", "H -1.207 -0.483 0.241", "H 2.050 -3.133 1.220", "H 3.350 -2.186 0.457", "H 2.577 -1.598 1.957", "H 1.794 -2.100 -2.229", "H 0.463 -3.067 -1.538", "H 0.120 -1.480 -2.277", "H 3.616 1.089 1.208", "H 4.155 0.353 -1.032", "H 3.000 2.463 -0.696", "H 0.485 1.352 -0.851", "H -3.624 -0.098 0.410", "H -4.566 0.976 -0.173", "H -1.454 2.404 1.615", "H -2.518 1.959 0.566", "H -2.428 0.997 -3.109", "H -2.705 0.573 -1.632", "H -0.798 2.262 -0.346", "H -0.914 1.392 -1.726"], "saddle 1": ["C 0.036 -0.306 -2.537", "C 0.462 -0.643 -1.100", "Si -0.558 0.209 0.218", "C -0.099 -0.067 2.001", "C -2.284 0.810 -0.145", "O 0.271 1.883 0.043", "Si 1.712 2.478 0.729", "O 0.095 -3.793 1.187", "O -1.713 -1.975 0.264", "O -0.712 3.419 -1.675", "O 2.516 -2.458 1.298", "H -0.985 -0.661 -2.748", "H 0.709 -0.775 -3.274", "H 0.050 0.781 -2.724", "H 0.443 -1.731 -0.943", "H 1.509 -0.330 -0.936", "H -0.501 -1.015 2.382", "H -0.496 0.753 2.621", "H 0.995 -0.096 2.131", "H -3.030 0.236 0.421", "H -2.389 1.871 0.129", "H -2.517 0.709 -1.217", "H 2.707 1.389 0.686", "H 2.105 3.624 -0.115", "H 1.437 2.893 2.118", "H 0.972 -3.340 1.213", "H -1.660 3.556 -1.513", "H -0.167 2.512 -0.682", "H -2.450 -1.988 0.893", "H -1.086 -2.672 0.589", "H -0.661 3.008 -2.554", "H 0.221 -4.558 0.606", "H 2.552 -1.839 0.552", "H 2.512 -1.886 2.082"], "the products' complex": ["C -0.118 -2.180 -0.739", "C -0.788 -1.178 0.212", "Si -1.968 0.029 -0.583", "C -2.687 1.208 0.667", "C -3.304 -0.805 -1.576", "O 1.812 1.256 1.379", "Si 1.045 1.772 2.762", "O 1.431 1.562 -1.160", "O 2.892 -1.164 0.941", "O 2.972 -0.392 -1.725", "O -0.991 0.916 -1.663", "H -0.860 -2.808 -1.257", "H 0.475 -1.667 -1.513", "H 0.565 -2.857 -0.198", "H -0.024 -0.595 0.752", "H -1.359 -1.714 0.994", "H -3.334 1.956 0.179", "H -3.297 0.663 1.407", "H -1.893 1.745 1.210", "H -3.957 -1.398 -0.915", "H -2.878 -1.483 -2.334", "H -3.932 -0.061 -2.094", "H 0.404 3.058 2.411", "H 0.025 0.787 3.195", "H 2.029 1.969 3.855", "H 2.218 0.348 1.334", "H 2.049 0.799 -1.477", "H 1.519 1.548 -0.148", "H 3.703 -1.396 1.422", "H 2.284 -1.907 1.089", "H 3.865 -0.114 -1.984", "H 3.063 -0.765 -0.816", "H 0.462 1.307 -1.382", "H -1.423 1.562 -2.243"], "saddle 2": ["C -0.321 2.477 -2.175", "C 0.291 1.068 -2.172", "Si 0.000 0.101 -0.595", "C -0.904 0.963 0.798", "C 0.360 -1.731 -0.637", "O 1.699 0.456 0.245", "Si 3.093 1.277 -0.235", "O -0.615 -2.090 2.761", "O -2.707 -1.896 0.805", "O -1.998 -0.447 -1.422", "O 1.645 -0.612 2.513", "H 0.112 3.108 -1.382", "H -1.410 2.443 -2.007", "H -0.150 2.987 -3.136", "H -0.128 0.470 -2.998", "H 1.373 1.125 -2.385", "H -0.410 1.926 0.999", "H -1.961 1.156 0.576", "H -0.851 0.364 1.719", "H -0.438 -2.328 -1.096", "H 0.547 -2.114 0.377", "H 1.284 -1.883 -1.219", "H 3.694 0.578 -1.391", "H 3.998 1.246 0.934", "H 2.726 2.661 -0.598", "H 2.374 -1.242 2.626", "H -1.313 -1.990 2.077", "H -1.067 -1.935 3.604", "H -2.974 -2.807 0.598", "H -3.472 -1.518 1.269", "H -2.590 0.309 -1.563", "H -2.413 -0.977 -0.696", "H 1.715 0.008 1.202", "H 0.810 -1.150 2.606"], "intermediate 1": ["C -0.988 2.400 0.608", "C -1.050 0.908 0.244", "Si 0.499 -0.034 0.751", "C 1.804 0.810 1.783", "C 0.882 -1.781 0.203", "O 1.376 0.693 -1.003", "Si 2.692 1.661 -1.374", "O -0.494 -0.719 2.353", "O -2.195 -1.794 -1.510", "O 0.020 -0.581 -2.808", "O -2.389 -2.216 1.305", "H -1.903 2.926 0.291", "H -0.882 2.549 1.695", "H -0.135 2.901 0.124", "H -1.193 0.798 -0.841", "H -1.932 0.449 0.715", "H 1.695 0.564 2.849", "H 1.749 1.905 1.684", "H 2.809 0.488 1.467", "H 1.240 -2.360 1.069", "H 1.655 -1.812 -0.576", "H -0.017 -2.284 -0.182", "H 2.685 1.860 -2.841", "H 3.941 0.990 -0.949", "H 2.545 2.949 -0.665", "H 0.025 -1.234 2.994", "H 0.876 0.244 -1.769", "H -1.255 -1.311 2.051", "H -2.336 -2.656 -1.934", "H -2.976 -1.273 -1.760", "H -0.761 -0.999 -2.375", "H -0.349 -0.004 -3.495", "H -3.287 -1.961 1.566", "H -2.354 -2.074 0.330"], "saddle 3": ["C -0.632 2.518 0.796", "C -0.913 1.041 0.478", "Si 0.593 -0.061 0.700", "C 2.186 0.679 1.321", "C 0.721 -1.785 -0.006", "O 1.135 0.705 -1.370", "Si 2.514 1.332 -2.059", "O -0.037 -0.667 2.410", "O -2.219 -1.952 1.894", "O -0.810 -0.434 -2.744", "O -2.688 -1.513 -0.860", "H -0.287 2.652 1.835", "H 0.147 2.932 0.136", "H -1.538 3.132 0.668", "H -1.288 0.946 -0.550", "H -1.720 0.670 1.130", "H 2.330 0.473 2.392", "H 2.203 1.770 1.181", "H 3.044 0.249 0.780", "H 1.274 -1.810 -0.954", "H -0.274 -2.224 -0.170", "H 1.251 -2.422 0.721", "H 2.246 1.593 -3.493", "H 3.640 0.376 -1.925", "H 2.850 2.589 -1.355", "H 0.570 -1.214 2.938", "H 0.434 0.291 -1.963", "H -0.913 -1.188 2.309", "H -2.996 -1.622 2.372", "H -2.418 -1.804 0.938", "H -0.499 -1.170 -3.293", "H -1.439 -0.838 -2.104", "H -3.029 -2.344 -1.231", "H -3.438 -0.898 -0.921"]}, "run_times": ["search by a learned potential (OrbMol-v2) plus a model of solvation (34 atoms): 1,233 s on 32 vCPUs (AMD EPYC).", "convergence of saddles, with the descents to their ends, by B3LYP-D4 in C-PCM water, in PySCF, 3 runs (34 atoms): 610 to 1,122 s each on 8 vCPUs (AMD EPYC, Intel Xeon).", "relaxation of the lowest candidates by B3LYP-D4 in C-PCM water, in PySCF, 3 runs (34 atoms): 528 to 536 s each on 8 vCPUs (AMD EPYC, Intel Xeon).", "vibrations by B3LYP-D4 in C-PCM water, in PySCF, 6 runs (34 atoms): 543 to 1,129 s each on 32 vCPUs (AMD EPYC, Intel Xeon).", "search by a learned potential (OrbMol-v2) plus a model of solvation, 3 runs (13 to 21 atoms): 25 to 370 s each on 16 vCPUs (AMD EPYC).", "relaxation of the lowest candidates by B3LYP-D4 in C-PCM water, in PySCF, 5 runs (3 to 21 atoms): 17 to 348 s each on 4 vCPUs (AMD EPYC).", "vibrations by B3LYP-D4 in C-PCM water, in PySCF, 2 runs (18 to 21 atoms): 185 to 337 s each on 16 vCPUs (AMD EPYC).", "vibrations by B3LYP-D4 in C-PCM water, in PySCF, 3 runs (3 to 13 atoms): 7 to 149 s each on 4 vCPUs (AMD EPYC, Intel Xeon).", "search by a learned potential (OrbMol-v2) plus a model of solvation, 2 runs (3 to 6 atoms): 10 to 18 s each on 4 vCPUs (AMD EPYC).", "def2-TZVPD single points in PySCF, in four functionals in SMD water, and in ωB97M-V also in C-PCM and a vacuum, 6 runs (34 atoms): 581 to 724 s each on 8 vCPUs (AMD EPYC, Intel Xeon).", "def2-TZVPD single points in PySCF, in four functionals in SMD water, and in ωB97M-V also in C-PCM and a vacuum, 5 runs (3 to 21 atoms): 18 to 294 s each on 4 vCPUs (AMD EPYC, Intel Xeon)."]}